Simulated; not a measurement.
{"formula": "SrF2", "space_group": "Fm-3m", "property": "relaxed structure and ground state", "method": {"name": "LAK", "program": "VASP 6.6.1", "in_general": "The crystal is relaxed with density functional theory in VASP, a plane-wave PAW code, using LAK, a meta-GGA functional, with spin. DFT starts from a learned potential's guess (PET-MAD or PET-OMat) where that lies near the starting structure, and from the starting structure too where the guess goes far. A few collinear magnetic orders are tried wherever a moment survives, and the relaxation keeps the starting symmetry unless such an order lowers it. All this is at 0 K, for perfectly ordered crystals, without zero-point energy, spin–orbit coupling, a Hubbard U or long-range dispersion forces. VASP gives the energies, forces and stresses, and our own optimiser moves the atoms and the cell, with the stress corrected for the finite cutoff."}, "structure": {"cell": {"a": 5.814}, "sites": [["Sr", "4a", 0, 0, 0], ["F", "8c", 0.25, 0.25, 0.25]], "relaxed_in": "LAK", "starting_structure": "a measured one from the Crystallography Open Database", "before_relaxation": {"space_group": "Fm-3m", "cell": {"a": 5.8}, "sites": [["Sr", "4a", 0, 0, 0], ["F", "8c", 0.25, 0.25, 0.25]]}}, "values": {"volume_Å3_per_atom": 16.38, "density_g_per_cm3": 4.25, "formation_energy_eV_per_atom": -4.327, "band_gap_eV": 7.18, "least_direct_gap_eV": 7.29, "magnetic_order": "none"}, "measured": ["Measured at an unlisted temperature: a = 5.800 Å (Wyckoff, Crystal Structures, volume 1, 1963; COD 9009043). The relaxed volume is 0.7% larger."], "notes_on_the_results": {"notes": ["Relaxed SrF₂: space group Fm-3m, 3 atoms in the primitive cell, 16.38 Å³ per atom, 4.25 g/cm³", "Neighbours: Sr has 8 F at 2.52 Å [SrF₈ cube]. F has 4 Sr at 2.52 Å.", "Formation energy: −4.327 eV per atom, from fcc Sr (space group Fm-3m) and F₂ molecules.", "Magnetism: no moments survive from a start with parallel spins.", "Band gap (LAK): 7.18 eV, indirect, from X to Γ. The least direct gap is 7.29 eV, at Γ."]}, "run_times": {"this_calculation": ["VASP, LAK single point, 2 runs (3 atoms): 16 s (5×5×5 k-mesh, spin-polarised, light settings) and 22 s (432 k-points) on 4 vCPUs (AMD EPYC).", "The learned potential PET-OMat, finite-difference Hessian to precondition DFT's relaxation (3 atoms): 11 s on 4 vCPUs (Intel Xeon).", "VASP, LAK relaxation (3 atoms, 5×5×5 k-mesh, 3 steps): 33 s on 4 vCPUs (AMD EPYC).", "VASP, LAK single point with band energies (3 atoms, 6×6×6 k-mesh, bands at 51 k-points): 50 s on 4 vCPUs (AMD EPYC).", "Together these used 8.8 vCPU-minutes."]}}